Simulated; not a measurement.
{"material": "amorphous SiO₂/largely crystalline HfO₂ with an oxide layer of 75% Zr and 25% Sc", "family": "dipole layers between amorphous silica and largely crystalline hafnia", "design": {"dopant": "Zr", "codopant": "Sc", "share": 25}, "added_cations_1e14_per_cm2": {"Sc": 1.81, "Zr": 5.44}, "method": "Learned potentials made this structure. NEP89 quenched the two films, and PET-MAD relaxed them, and then, with every mass set to 25 u, melted the middle of the stack at 5000 K, held it at 3200 K for 4.5 ps, cooled it to 1400 K in 9 ps and then to 100 K, and relaxed it. r²SCAN at 500 eV (PAW, Γ point, dipole correction) then relaxed it for up to 12 steps, towards 0.12 eV/Å. Atoms tagged 0 stayed where the potentials put them, and those tagged 2 moved as one body. The undoped stacks' and crystalline oxides' values were calculated beforehand in the DFT code, with the same PAW files. A threshold shift is the vacuum step of a blank, which is the same stack with a layer of HfO₂, less this stack's.", "check_against_measurements": "This method missed its check: for six elements, differences between mean shifts were 0.32 V off, where 0.25 was allowed and predicting no change gives 0.44. That supports a large change's direction, and not its size. The other quantities are unchecked. Measured with Sc alone, in other stacks: −0.05 V for a whole film of its oxide, with fixed charge taken out (Adachi et al., ECS Transactions 11(4), 157, 2007). No measured shift was compared for Zr.", "limits": "There is no silicon channel, gate metal or fixed charge, and the layer was put at the interface by hand. The potentials have no explicit long-range electrostatics. PET-MAD's energies favour large dipoles more than r²SCAN's do, so it probably exaggerates differences between layers. The slab's free faces can set its gap. The melt's height is fixed by an assumed volume for each oxide, which the added thickness mostly repeats.", "note": "This is one small glass. Its step scatters from glass to glass by 0.6 to 1.2 V, depending on the layer, so only the mean of many is a prediction. A state's shares are as the DFT code divides it among the atoms, and another division would give other shares.", "zero_of_the_shifts": "The blank only adds HfO₂ to HfO₂, which should shift nothing, yet its vacuum step lies 0.26 ± 0.05 V from that of the stack with no layer, for an unknown cause. So the zero of these shifts is unsure by about that much, and those from the blank were mostly more negative than the measured ones. This layer's mean shift is negative from the blank and positive from the stack with no layer, so the calculation doesn't show which way it moves a threshold.", "threshold_shift_of_all_cells_V": {"mean": -0.095, "standard_error": 0.066, "cells": 127, "mean_from_the_stack_with_no_layer": 0.167}, "left_out_of_the_mean_because": "the gap was under 0.2 eV", "r2SCAN": {"vacuum_step_hafnia_less_silica_eV": -3.676, "slab_gap_eV": 0.04, "highest_filled_state_shares": {"Si": 0.04, "O": 0.96, "Hf": 0.0, "Sc": 0.0, "Zr": 0.0}, "lowest_empty_state_shares": {"Si": 0.0, "O": 0.34, "Hf": 0.17, "Sc": 0.1, "Zr": 0.39}, "threshold_shift_V": 2.824, "largest_force_left_eV_per_angstrom": 0.664, "dopants": {"Sc": {"effective_coordination_number": 4.32, "oxygen_bond_angstrom": 2.064, "share_of_its_oxygens_on_Si": 0.4, "share_of_its_oxygens_on_Hf": 0.6}, "Zr": {"effective_coordination_number": 5.76, "oxygen_bond_angstrom": 2.113, "share_of_its_oxygens_on_Si": 0.18, "share_of_its_oxygens_on_Hf": 0.75}}, "Si_O_Si_bridges": 42, "oxygens_on_one_Si": 12, "O_O_bonds": 0}, "structure_from_the_learned_potentials": {"cell_angstrom": [10.5, 10.5, 29.0], "elements": "Si O Si O O O O O O Si O O O O Si Si O Si O Si O O O O Si O Si Si O O Si O O Si Si Si O O O Si O Si O O O Si Si Si Si O O O O O O O O O O O Si Si O O Si O O Si O O O O O O O Hf Hf O O Hf O O O Hf O O Hf O Hf O O Hf O Hf O O Hf Hf O O Hf O O Hf O O O O Hf Hf Hf O O O O O Hf O Hf O O O O O O O O Hf Hf O O O Hf Hf Hf O O O O O O Hf Hf O Sc O Zr O Zr O O O Zr O O O O O O O Sc O Zr Zr O O Zr", "tags": "00010100001101010001111001111001111101100101001000011001000111011110001111212111112121212121211111221211212122221112212222211211122122121222122211111111111111111111111", "positions_angstrom": [[9.522, 5.212, 6.45], [1.116, 10.161, 7.661], [8.882, 2.516, 6.444], [10.317, 6.892, 14.226], [2.77, 6.05, 5.618], [7.375, 6.813, 14.138], [8.828, 3.955, 5.667], [6.67, 3.954, 9.016], [2.35, 8.626, 5.736], [1.227, 9.735, 6.071], [8.683, 5.98, 16.3], [7.216, 6.318, 11.528], [7.623, 1.512, 6.177], [3.923, 7.952, 10.278], [9.323, 7.994, 6.39], [3.481, 4.364, 9.172], [2.025, 3.406, 5.356], [4.542, 7.228, 8.901], [2.175, 1.933, 7.406], [3.254, 0.324, 10.907], [10.474, 3.819, 14.842], [0.91, 1.775, 9.748], [2.828, 1.76, 11.514], [5.944, 7.46, 8.082], [6.15, 8.318, 6.702], [2.291, 9.634, 11.426], [8.702, 5.685, 11.146], [10.243, 7.952, 9.481], [3.036, 0.354, 9.303], [8.635, 5.38, 7.818], [1.447, 2.0, 5.949], [5.676, 8.279, 12.743], [6.484, 2.224, 10.974], [5.204, 9.831, 12.926], [7.094, 7.493, 12.655], [1.662, 2.722, 10.893], [1.71, 0.561, 5.228], [4.352, 3.058, 9.549], [4.712, 10.454, 11.513], [3.375, 7.465, 6.186], [9.518, 6.581, 5.608], [0.934, 2.818, 13.849], [7.717, 8.217, 6.282], [4.398, 5.676, 9.424], [3.365, 7.484, 7.812], [2.111, 4.739, 6.332], [0.88, 7.907, 13.462], [8.258, 4.146, 8.793], [6.875, 0.624, 7.343], [3.033, 4.495, 7.627], [9.944, 7.774, 7.896], [8.938, 0.627, 12.049], [8.799, 4.323, 10.283], [5.924, 9.937, 6.795], [8.842, 2.826, 8.041], [9.826, 9.318, 10.281], [4.935, 7.755, 5.731], [0.576, 4.932, 6.83], [10.242, 9.147, 5.702], [1.335, 7.732, 9.778], [9.384, 9.592, 11.819], [5.899, 2.628, 9.494], [5.98, 1.523, 8.335], [9.496, 6.791, 10.318], [2.408, 8.098, 10.923], [8.152, 8.636, 12.264], [4.081, 9.769, 14.113], [1.67, 0.915, 8.559], [10.326, 1.927, 6.072], [8.086, 10.448, 8.188], [2.187, 4.095, 10.175], [1.955, 7.334, 12.358], [7.197, 3.582, 17.693], [6.686, 6.284, 17.963], [1.487, 4.713, 23.767], [1.532, 0.019, 18.283], [8.493, 6.158, 22.237], [10.181, 6.442, 18.301], [8.554, 8.913, 19.398], [10.343, 7.918, 19.667], [0.136, 9.004, 17.669], [4.987, 1.071, 16.267], [6.736, 2.322, 21.761], [10.182, 2.484, 19.652], [1.481, 2.269, 23.704], [8.464, 1.18, 16.208], [3.236, 3.565, 23.344], [10.206, 3.732, 17.798], [6.737, 3.572, 23.348], [1.455, 1.157, 20.02], [4.99, 9.963, 23.764], [3.214, 2.639, 19.686], [10.234, 7.565, 21.746], [3.324, 7.651, 19.672], [8.489, 1.243, 20.155], [1.651, 8.953, 19.694], [8.469, 10.083, 17.673], [5.034, 10.478, 18.314], [6.74, 10.292, 21.95], [8.493, 9.97, 23.762], [8.508, 5.117, 18.345], [3.24, 5.036, 21.952], [2.926, 3.731, 17.756], [6.675, 7.69, 19.59], [10.237, 10.291, 21.94], [5.002, 3.641, 19.445], [3.235, 2.315, 21.756], [6.821, 0.993, 18.117], [4.991, 0.906, 22.242], [10.24, 8.818, 23.33], [1.488, 0.903, 22.229], [10.229, 2.319, 21.75], [3.348, 1.202, 18.273], [5.087, 1.144, 20.077], [8.332, 6.404, 20.036], [8.489, 2.277, 23.713], [4.991, 6.154, 22.24], [8.541, 3.754, 19.855], [3.242, 8.817, 23.334], [6.751, 7.57, 21.755], [3.244, 7.563, 21.751], [3.242, 10.288, 21.943], [4.984, 4.715, 23.772], [1.503, 6.43, 20.063], [1.552, 1.296, 16.601], [1.49, 7.522, 23.699], [6.547, 8.957, 17.704], [1.508, 5.199, 18.308], [10.234, 2.116, 16.203], [8.5, 7.526, 23.712], [6.74, 5.042, 21.958], [4.915, 8.957, 19.662], [8.488, 0.91, 22.235], [1.49, 6.149, 22.233], [7.436, 1.739, 12.607], [4.983, 2.272, 23.717], [3.33, 6.261, 18.222], [4.996, 7.522, 23.71], [8.49, 4.72, 23.768], [10.239, 5.036, 21.948], [5.067, 6.469, 20.132], [6.746, 8.82, 23.34], [10.236, 3.566, 23.34], [1.491, 9.963, 23.754], [9.046, 5.217, 14.34], [2.438, 2.897, 14.518], [6.863, 2.447, 19.635], [9.32, 5.173, 12.512], [7.024, 7.388, 16.138], [1.612, 8.352, 14.901], [0.07, 9.144, 12.849], [1.365, 6.057, 16.486], [10.463, 7.361, 16.279], [3.282, 9.323, 17.444], [5.021, 3.703, 16.225], [10.113, 0.99, 18.163], [8.572, 8.701, 16.18], [5.022, 7.383, 15.766], [1.444, 3.694, 19.818], [0.187, 1.473, 14.353], [4.878, 4.912, 17.913], [7.398, 2.934, 14.303], [3.525, 8.597, 15.566], [3.361, 2.392, 16.22], [0.832, 3.107, 12.254], [6.377, 0.334, 13.435], [6.633, 2.337, 16.114]]}, "structure_after_r2SCAN": {"cell_angstrom": [10.5, 10.5, 29.0], "elements": "Si O Si O O O O O O Si O O O O Si Si O Si O Si O O O O Si O Si Si O O Si O O Si Si Si O O O Si O Si O O O Si Si Si Si O O O O O O O O O O O Si Si O O Si O O Si O O O O O O O Hf Hf O O Hf O O O Hf O O Hf O Hf O O Hf O Hf O O Hf Hf O O Hf O O Hf O O O O Hf Hf Hf O O O O O Hf O Hf O O O O O O O O Hf Hf O O O Hf Hf Hf O O O O O O Hf Hf O Sc O Zr O Zr O O O Zr O O O O O O O Sc O Zr Zr O O Zr", "tags": "00010100001101010001111001111001111101100101001000011001000111011110001111212111112121212121211111221211212122221112212222211211122122121222122211111111111111111111111", "positions_angstrom": [[9.522, 5.212, 6.45], [1.116, 10.161, 7.661], [8.882, 2.516, 6.444], [10.56, 6.935, 14.066], [2.77, 6.05, 5.618], [7.58, 6.957, 13.962], [8.828, 3.955, 5.667], [6.67, 3.954, 9.016], [2.35, 8.626, 5.736], [1.227, 9.735, 6.071], [8.97, 6.163, 16.071], [7.291, 6.382, 11.42], [7.623, 1.512, 6.177], [4.006, 8.035, 10.249], [9.323, 7.994, 6.39], [3.496, 4.386, 9.15], [2.025, 3.406, 5.356], [4.542, 7.228, 8.901], [2.175, 1.933, 7.406], [3.234, 0.393, 10.957], [10.729, 3.964, 14.682], [0.883, 1.8, 9.711], [2.759, 1.831, 11.519], [5.944, 7.46, 8.082], [6.15, 8.318, 6.702], [2.298, 9.665, 11.422], [8.784, 5.762, 11.051], [10.334, 8.021, 9.416], [3.041, 0.403, 9.348], [8.635, 5.38, 7.818], [1.447, 2.0, 5.949], [5.784, 8.362, 12.68], [6.481, 2.234, 10.943], [5.286, 9.883, 13.028], [7.2, 7.608, 12.482], [1.645, 2.788, 10.785], [1.71, 0.561, 5.228], [4.347, 3.077, 9.556], [4.636, 10.562, 11.711], [3.375, 7.465, 6.186], [9.518, 6.581, 5.608], [1.182, 3.004, 13.643], [7.717, 8.217, 6.282], [4.39, 5.698, 9.46], [3.365, 7.484, 7.812], [2.111, 4.739, 6.332], [1.011, 8.033, 13.286], [8.258, 4.146, 8.793], [6.875, 0.624, 7.343], [3.033, 4.495, 7.627], [9.944, 7.774, 7.896], [9.065, 0.734, 11.924], [8.831, 4.358, 10.267], [5.924, 9.937, 6.795], [8.842, 2.826, 8.041], [9.965, 9.434, 10.138], [4.935, 7.755, 5.731], [0.576, 4.932, 6.83], [10.242, 9.147, 5.702], [1.424, 7.789, 9.702], [9.46, 9.69, 11.64], [5.888, 2.629, 9.454], [5.98, 1.523, 8.335], [9.608, 6.886, 10.307], [2.488, 8.16, 10.842], [8.178, 8.786, 12.03], [4.341, 9.583, 14.35], [1.67, 0.915, 8.559], [10.326, 1.927, 6.072], [8.086, 10.448, 8.188], [2.178, 4.152, 10.099], [2.08, 7.362, 12.254], [7.627, 3.797, 17.382], [7.096, 6.496, 17.78], [1.902, 5.064, 23.454], [1.883, 0.256, 18.05], [8.907, 6.509, 21.924], [10.597, 6.643, 17.954], [8.89, 9.209, 19.132], [10.682, 8.165, 19.343], [0.44, 9.255, 17.434], [5.336, 1.275, 16.031], [7.15, 2.673, 21.448], [10.589, 2.781, 19.346], [1.895, 2.62, 23.391], [8.815, 1.332, 15.923], [3.651, 3.916, 23.03], [10.603, 3.966, 17.529], [7.152, 3.923, 23.034], [1.84, 1.477, 19.727], [5.405, 10.314, 23.45], [3.653, 2.929, 19.338], [10.649, 7.916, 21.433], [3.71, 8.01, 19.338], [8.892, 1.566, 19.862], [1.964, 9.251, 19.493], [8.85, 10.272, 17.351], [5.422, 10.734, 18.008], [7.155, 10.643, 21.637], [8.908, 10.321, 23.448], [8.903, 5.373, 18.076], [3.655, 5.387, 21.638], [3.29, 3.978, 17.388], [7.056, 7.983, 19.305], [10.651, 10.642, 21.627], [5.405, 3.951, 19.033], [3.65, 2.666, 21.442], [7.208, 1.219, 17.853], [5.405, 1.257, 21.928], [10.655, 9.17, 23.016], [1.903, 1.254, 21.916], [10.644, 2.67, 21.436], [3.714, 1.396, 18.003], [5.476, 1.484, 19.769], [8.824, 6.739, 19.746], [8.903, 2.628, 23.4], [5.405, 6.505, 21.927], [8.931, 4.05, 19.589], [3.656, 9.168, 23.02], [7.165, 7.921, 21.442], [3.658, 7.914, 21.438], [3.657, 10.639, 21.63], [5.399, 5.066, 23.458], [1.881, 6.74, 19.746], [1.922, 1.532, 16.377], [1.904, 7.873, 23.386], [6.896, 9.181, 17.379], [1.943, 5.501, 18.022], [10.581, 2.291, 15.984], [8.914, 7.877, 23.399], [7.154, 5.394, 21.645], [5.349, 9.282, 19.417], [8.903, 1.261, 21.922], [1.904, 6.5, 21.92], [7.56, 1.805, 12.466], [5.398, 2.623, 23.404], [3.76, 6.459, 18.056], [5.41, 7.874, 23.397], [8.904, 5.071, 23.455], [10.654, 5.388, 21.634], [5.458, 6.828, 19.873], [7.16, 9.171, 23.026], [10.65, 3.917, 23.026], [1.906, 10.314, 23.441], [9.151, 5.209, 14.188], [2.713, 3.155, 14.249], [7.253, 2.734, 19.314], [9.45, 5.282, 12.406], [7.313, 7.547, 15.904], [1.699, 8.627, 14.684], [0.081, 9.188, 12.701], [2.009, 6.614, 16.263], [10.747, 7.593, 15.977], [3.596, 9.328, 17.375], [5.396, 3.87, 15.882], [10.47, 1.219, 17.913], [8.941, 8.848, 15.904], [5.285, 7.193, 15.828], [1.886, 4.004, 19.513], [0.561, 1.603, 14.17], [5.264, 5.205, 17.435], [7.752, 3.147, 14.08], [3.597, 8.251, 15.619], [3.695, 2.585, 15.892], [0.833, 3.296, 12.107], [6.485, 0.45, 13.413], [6.984, 2.504, 15.873]]}, "run_times": ["melt and quench of 2 cells with the learned potential PET-MAD, 64 runs (167 atoms): 2,352 to 5,204 s each on 4 vCPUs (AMD EPYC, Intel Xeon).", "r²SCAN relaxation, 128 runs (167 atoms): 99 to 1,208 s each on 16 vCPUs (AMD EPYC, Intel Xeon).", "HSE06 single point, 4 runs (167 atoms): 460 to 646 s each on 16 vCPUs (AMD EPYC)."]}